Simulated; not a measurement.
{"molecule": "1-C4F8", "what": "The cross section and rate for the ionisation of octafluoro-1-butene by electrons, with its polarisability, in the gas", "formula": "C4F8", "smiles": "FC(F)=C(F)C(F)(F)C(F)(F)F", "about": "Each species is calculated as one molecule in vacuum, in its lowest form found. Molecules are chosen to fill series, and some have never been made.", "series": ["The ions of unsaturated perfluorocarbons, in the gas"], "method": {"structure": "The lowest form found of the neutral, a singlet, from starts that the learned potential OrbMol-v2 proposed. It was relaxed in ωB97X-D3(BJ), in PySCF.", "cross_section": "The binary-encounter-Bethe (BEB) model of Kim and Rudd (Phys. Rev. A 50, 3954), a formula with no fitted constant, on the binding and kinetic energies of Hartree–Fock orbitals from PySCF 2.15.1. Those are in def2-TZVP. The level with the largest share (99%) of the orbital that ωB97X-D3(BJ)'s ion lacks is moved to ωB97M-V's vertical ionisation energy, as is any that lies above that, and the others keep Hartree–Fock's energies, which are often too deep. The rates depend strongly on those levels, so they're rougher than the peak. It's the total over all the ions that a collision gives, but leaves out excitation followed by autoionisation. Orbitals of like energies are listed together.", "on_G₀W₀'s_levels": "The same sum, on ωB97X-D3(BJ)'s orbitals in that basis, with their binding energies from PySCF's G₀W₀ (density-fitted, by analytic continuation), and with no level moved. Each estimates a band of the photoelectron spectrum, without spin–orbit coupling, though beyond about 20 eV a real band often breaks up into satellites. Levels that DFT puts deeper than 40 eV only keep DFT's energies, and are marked so. A level's make-up is Löwdin's, in the free atoms' orbitals.", "dipole_and_polarisability": "ωB97M-V without its VV10 term, in PySCF, with all electrons in x2c-TZVPPall and diffuse functions. The polarisability is the electronic part alone, from the dipole in small static fields."}, "checks_against_measurements": ["On 13 measured peak cross sections of main-group molecules (etchants, CO2 and halides of Si, Ga, Ge and Sn), BEB on Hartree–Fock's levels is off by a mean of 1.54 Å² (20.6%), and it misses the limits that were set beforehand (20% in values, 50% in their differences, and 85% of those with the right sign). Its mean signed error is -9.8%, and its largest is 3.71 Å². Its differences between related molecules are 38% off, and 10 of the 11 that are clearly not zero have the right sign. On those 13, BEB on G₀W₀'s levels is off by 22.7%, and misses the limits too. On 7 more (alcohols, oxides of nitrogen and C2H2), which are too few to judge, the two are off by 12.5% and 20.6%, or 16.1% and 19.5% with a rough value for SiMe4.", "The rates, and the cross sections away from the peak, aren't checked.", "On 240 measured photoelectron bands up to 20 eV, of 50 small closed-shell molecules with no metal (matched in order), G₀W₀ is off by a mean of 0.24 eV (1.6%) and at most 1.0 eV, which passes the limit of 3% that was set beforehand. On 58 measured first bands of closed shells, many with heavy atoms, G₀W₀ is off by a mean of 0.15 eV (1.3%) and at most 0.5 eV, which passes the limit of 3% that was set beforehand. Radicals' aren't checked.", "On 16 measured polarisabilities (of hydrides, halides, three metallocenes and OsO4), ωB97M-V is off by a mean of 0.31 Å³ (3.6%), which passes the limit of 6% that was set beforehand, as do its trends. Its mean signed error is -2.2%, and its largest is 0.93 Å³. Its differences between related molecules are 11% off, and 23 of the 23 that are clearly not zero have the right sign."], "vertical_ionisation_energy_eV": {"ωB97M-V": 10.79, "PBE0-D3(BJ)": 10.74, "r²SCAN-D4": 10.49, "B2GP-PLYP-D3(BJ)": 10.92}, "Hartree–Fock_orbitals_[binding_eV,kinetic_eV,electrons]": [[11.7, 52.5, 2, "moved to the ionisation energy"], [15.7, 77.1, 2], [17.6, 81.2, 2], [18.5, 94.3, 4], [18.9, 92.2, 4], [19.4, 88.2, 6], [20.0, 86.1, 8], [20.3, 83.2, 4], [21.8, 78.7, 4], [22.0, 71.3, 2], [23.1, 75.7, 4], [23.6, 72.9, 4], [24.1, 63.5, 2], [25.1, 75.3, 2], [26.6, 75.4, 2], [29.3, 65.4, 2], [31.4, 59.1, 2], [45.4, 104.2, 10], [47.2, 95.4, 4], [48.1, 90.1, 2], [312.2, 436.2, 8], [717.6, 1013.4, 16]], "BEB_cross_section_Å²": {"12 eV": 0.0974, "15 eV": 0.343, "20 eV": 0.944, "30 eV": 4.26, "50 eV": 8.89, "70 eV": 11.1, "100 eV": 12.3, "200 eV": 11.7, "500 eV": 7.97, "1000 eV": 5.13}, "its_peak": {"eV": 124, "Å²": 12.5}, "BEB_rate_coefficient_for_Maxwellian_electrons_m³_per_s": {"kT = 2 eV": {"value": 5.6e-17, "with_the_methods'_highest_and_lowest_ionisation_energies": [5.2e-17, 6.7e-17]}, "kT = 3 eV": {"value": 5.5e-16, "with_the_methods'_highest_and_lowest_ionisation_energies": [5.3e-16, 6.2e-16]}, "kT = 5 eV": {"value": 5.2e-15, "with_the_methods'_highest_and_lowest_ionisation_energies": [5e-15, 5.4e-15]}, "kT = 10 eV": {"value": 4.3e-14, "with_the_methods'_highest_and_lowest_ionisation_energies": [4.2e-14, 4.4e-14]}}, "on_G₀W₀'s_levels": {"G₀W₀_levels_[binding_eV,kinetic_eV,electrons,make-up]": [[11.0, 61.3, 2, "60% C 2p, 35% F 2p"], [13.8, 82.6, 2, "68% F 2p, 25% C 2p"], [15.5, 88.8, 2, "86% F 2p"], [16.0, 95.1, 4, "98% F 2p"], [16.4, 93.1, 4, "98% F 2p"], [16.9, 89.6, 6, "97% F 2p"], [17.3, 87.5, 4, "95% F 2p"], [17.6, 83.6, 8, "94% F 2p"], [19.4, 78.2, 2, "78% F 2p"], [19.5, 68.5, 2, "70% F 2p, 27% C 2p"], [19.9, 78.8, 2, "75% F 2p"], [20.9, 77.3, 4, "72% F 2p"], [21.3, 73.8, 4, "68% F 2p"], [21.6, 63.0, 2, "54% F 2p, 39% C 2p"], [22.6, 78.1, 2, "64% F 2p"], [23.8, 77.6, 2, "50% F 2p"], [25.8, 67.1, 2, "30% C 2p, 28% C 2s"], [27.3, 61.5, 2, "43% C 2s, 28% C 2p"], [39.1, 104.9, 8, "81% F 2s"], [39.5, 102.9, 2, "77% F 2s"], [40.2, 91.2, 4, "69% F 2s, 20% C 2s", "DFT's"], [40.5, 94.2, 2, "71% F 2s"], [285.5, 435.7, 8, "99% C 1s", "DFT's"], [675.6, 1012.8, 16, "100% F 1s", "DFT's"]], "BEB_cross_section_Å²": {"12 eV": 0.0656, "15 eV": 0.314, "20 eV": 1.7, "30 eV": 6.06, "50 eV": 11.4, "70 eV": 13.7, "100 eV": 14.9, "200 eV": 13.9, "500 eV": 9.27, "1000 eV": 5.93}, "its_peak": {"eV": 116, "Å²": 15.0}, "BEB_rate_coefficient_for_Maxwellian_electrons_m³_per_s": {"kT = 2 eV": 5.8e-17, "kT = 3 eV": 7.1e-16, "kT = 5 eV": 7.3e-15, "kT = 10 eV": 5.8e-14}, "agreement": "Its first level, at 11.03 eV, is 2% above ωB97M-V's vertical ionisation energy. Its peak is 20% above that on Hartree–Fock's levels, and its rate at kT = 3 eV is 29% above theirs."}, "in_ωB97M-V": {"dipole_moment_D": 0.98, "mean_polarisability_Å³": 8.47}, "atoms_in_ωB97X-D3(BJ)_Å": "F 0.000 0.000 0.000; C -0.335 -0.885 0.904; F 0.660 -1.685 1.198; C -1.530 -0.988 1.469; F -1.746 -1.961 2.362; C -2.728 -0.115 1.194; F -3.399 0.092 2.347; F -2.345 1.078 0.696; C -3.726 -0.739 0.179; F -4.780 0.055 0.011; F -4.143 -1.928 0.619; F -3.120 -0.908 -1.000", "run_times": ["ωB97X-D3(BJ) relaxations of a neutral species, with its vibrations, and its single points in four functionals and with spin–orbit coupling, and its ions at that structure, its Hartree–Fock orbitals and its dipole in small fields, in PySCF (12 atoms): 1,307 s on 8 vCPUs (AMD EPYC).", "ωB97X-D3(BJ) single points of a neutral and its cation, with the neutral's Hartree–Fock orbitals and G0W0 levels, in PySCF (12 atoms): 143 s on 8 vCPUs (Intel Xeon)."]}